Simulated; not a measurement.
{"formula": "NaOH", "space_group": "P2_1/m", "property": "electric field gradients and quadrupole couplings", "method": {"name": "r²SCAN+rVV10", "program": "dft", "known_error": "In our tests on 74 crystals, 83 quadrupole couplings of various elements lay typically 10% from the measured ones, and within 25% four times in five, though small ones can be far off."}, "notes": ["The gradients are for atoms at rest. Vzz is the tensor's principal value of largest size. A coupling is the size of eQVzz/h, for the isotope's tabulated quadrupole moment Q (Stone, IAEA, INDC(NDS)-0833, 2021).", "Our tests had no ²H. Where water or a CH₃, NH₃ or NH₄ group turns, a measured coupling is an average, and can be far smaller.", "The remaining notes are on the crystal's structure and ground state.", "The gap in r²SCAN+rVV10 is typically 20 to 30% too narrow, by our tests."], "structure": {"cell": {"a": 3.328, "b": 3.47, "c": 5.14, "beta": 101.31}, "sites": [["Na", "2e", 0.1919, 0.25, 0.301], ["O", "2e", 0.2914, 0.25, 0.758], ["H", "2e", 0.5072, 0.25, 0.9131]], "relaxed_in": "r²SCAN+rVV10", "starting_structure": "a calculated one from the Materials Project"}, "values": {"sites": {"Na": {"Vzz_1e21_V_per_m2": 0.87, "asymmetry": 0.03, "Vzz_axis": "at 14° to its shortest bond (to O)", "isotope": "23Na", "quadrupole_coupling_size_MHz": 2.19, "highest_NQR_line_MHz": 1.09}, "O": {"Vzz_1e21_V_per_m2": 13.9, "asymmetry": 0.02, "isotope": "17O", "quadrupole_coupling_size_MHz": 8.58, "highest_NQR_line_MHz": 2.57}, "H": {"Vzz_1e21_V_per_m2": 4.52, "asymmetry": 0.0, "isotope": "2H", "quadrupole_coupling_size_MHz": 0.312, "highest_NQR_line_MHz": 0.234}}}, "ground_state": {"method": "r²SCAN+rVV10", "program": "dft", "energy_above_hull_meV_per_atom": 10, "magnetic_order": "none"}, "notes_on_the_results": {"notes": ["The remaining notes are on the crystal's structure and ground state.", "The crystal lies 10 meV per atom above another structure of this formula, one from the Materials Project in space group Pbcm."]}, "run_times": {"this_property": ["r²SCAN+rVV10 single point with electric field gradients (6 atoms, 616 k-points): 6 s on 4 vCPUs (AMD EPYC)."]}}